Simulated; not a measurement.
{"formula": "SnTe2", "space_group": "Ibam", "property": "Bader charges", "method": {"name": "r²SCAN+rVV10, with Bader's analysis of the density", "program": "our DFT code", "known_error": "In our tests on over 100 crystals, our DFT code's and VASP's mean charges of an element differed by 0.01 e in the median, and by about 0.3 e at most, in perchlorates, where our DFT code's match a calculation with all the electrons."}, "notes": ["A Bader charge is not an oxidation state: in a salt it's usually smaller, and in an alloy it also counts how the atoms share the space.", "Our own script averages the atoms' charges, and gives any maximum of the density on a bond between two like atoms of a non-metal or metalloid to those atoms.", "The values leave out spin–orbit coupling.", "The remaining notes are on the crystal's structure and ground state.", "With spin–orbit coupling a gap in r²SCAN+rVV10 is usually too narrow, so it needn't be nearer the real one than the gap without."], "caution": "The crystal's structure or ground state is in some doubt; see the notes after the results.", "values": {"mean_charges_e": {"Sn": 0.81, "Te": -0.41}, "mean_basin_volumes_Å3": {"Sn": 23.9, "Te": 47.0}}, "structure": {"cell": {"a": 6.916, "b": 9.715, "c": 7.017}, "sites": [["Sn", "4a", 0, 0, 0.25], ["Te", "8j", 0.2634, 0.3559, 0]], "relaxed_in": "r²SCAN+rVV10", "starting_structure": "a calculated one from the Open Quantum Materials Database"}, "ground_state": {"method": "r²SCAN+rVV10", "program": "our DFT code", "energy_above_hull_meV_per_atom": 101, "magnetic_order": "none"}, "notes_on_the_results": {"notes": ["The remaining notes are on the crystal's structure and ground state.", "The crystal's relaxation moved far from the starting structure.", "Another structure of this formula, one built by analogy with a form of SnS₂, in space group P6_3mc, lies 58 meV per atom below the crystal.", "In r²SCAN+rVV10, a gap as narrow as this crystal's is often half the real one, or less."]}, "run_times": {"this_property": ["Our DFT code, r²SCAN+rVV10 single point with Bader charges (6 atoms, 192 k-points): 27 s on 4 vCPUs (Intel Xeon)."]}}